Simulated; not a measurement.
{"formula": "La3AuAl3Sn2", "space_group": "P-62m", "property": "relaxed structure and formation energy", "method": {"name": "r²SCAN", "program": "our DFT code", "known_error": "On alloys and other crystals with few anions or none in our tests, it missed measured formation enthalpies by 0.05 eV per atom and volumes by 1.5% on average. Its competing phases and elements may have used any of our builds. Put on one zero, their energies agreed within 0.13 meV per atom in nine of ten, but about one magnetic run in fifty ended in another state."}, "notes": ["A learned potential took the relaxation's first steps, and DFT finished it. No distortion of lower symmetry was looked for, except any that an order of spins or orbitals brings, so the crystal may be unstable against one.", "The values with spin–orbit coupling rest on a further run, with no atom moved. All the others leave it out. In our tests on six compounds, our DFT code and VASP differed by 0.01 eV per atom on average in the coupling's effect on the formation energy.", "The hull is built from a list of measured and predicted phases of these elements, in the same method. Most of those were relaxed by a learned potential and then loosely by DFT, which in a few left the potential's cell as it was.", "In our tests the cohesive energies of 22 transition metals missed by 0.4 eV per atom on average, and a compound carries its elements' errors in proportion.", "The states at the Fermi level are averaged over about 0.1 eV.", "The formation energy is relative to double hcp La, fcc Au, fcc Al and grey Sn.", "Our list of phases has no other structure of this formula, so none was compared.", "r²SCAN puts grey tin, the reference for Sn, about 0.1 eV per atom too far below white tin, the metal (against the real difference in Mehl et al., arXiv:2010.07168). So a metal's formation energy can be about 0.1 eV too high for each Sn atom, as our fit to measured intermetallics also finds, with a wide scatter. That changes its energy above the hull only where elemental Sn is a competing phase."], "structure": {"cell": {"a": 7.634, "c": 4.55}, "sites": [["La", "3f", 0.4, 0, 0], ["Au", "1a", 0, 0, 0], ["Al", "3g", 0.783, 0, 0.5], ["Sn", "2d", "1/3", "2/3", 0.5]], "relaxed_in": "r²SCAN", "before_relaxation": {"source": "a calculated one from the Alexandria database", "space_group": "P-62m", "cell": {"a": 7.638, "c": 4.559}, "sites": [["La", "3f", 0.4001, 0, 0], ["Au", "1a", 0, 0, 0], ["Al", "3g", 0.78, 0, 0.5], ["Sn", "2d", "1/3", "2/3", 0.5]]}}, "values": {"formation_energy_eV_per_atom": -0.697, "energy_above_hull_meV_per_atom": 113, "cohesive_energy_eV_per_atom": 4.31, "band_gap_eV": 0.0, "states_at_fermi_level_per_eV_per_atom": 0.48, "unenhanced_sommerfeld_coefficient_mJ_per_K2_per_mol_of_atoms": 1.13, "density_g_per_cm3": 6.74, "volume_Å3_per_atom": 25.52, "magnetic_order": "none", "formation_energy_with_spin_orbit_eV_per_atom": -0.707, "band_gap_with_spin_orbit_eV": 0.0, "states_at_fermi_level_with_spin_orbit_per_eV_per_atom": 0.48, "dimensions_of_bonding": 3, "is_polar": false, "nearest_neighbours_Å": {"Au–Al": 2.81, "La–Au": 3.05, "Al–Sn": 3.09}, "neighbours": {"La": "1 Au at 3.05 Å, 4 Sn at 3.26 Å, 6 Al (4 at 3.49 and 2 at 3.70 Å) and 4 La at 4.04 Å", "Au": "6 Al at 2.81 Å and 3 La at 3.05 Å", "Al": "2 Au at 2.81 Å, 2 Al at 2.87 Å, 2 Sn at 3.09 Å and 6 La (4 at 3.49 and 2 at 3.70 Å)", "Sn": "3 Al at 3.09 Å and 6 La at 3.26 Å"}, "lowest_mixture_of_other_formulas": [{"formula": "LaAuAl3", "space_group": "I4mm", "share_of_atoms": 0.556, "formation_energy_eV_per_atom": -0.721, "structure_is_from": "the Materials Project"}, {"formula": "LaSn", "space_group": "Cmcm", "share_of_atoms": 0.444, "formation_energy_eV_per_atom": -0.919, "structure_is_from": "the Materials Project"}], "energy_above_that_mixture_meV_per_atom": 113}, "notes_on_the_results": {"notes": ["No lower state came from starting with parallel or opposed spins."]}, "run_times": {"relaxation_and_ground_state": ["The learned potential PET-MAD, first guess at the structure, which DFT may not use (9 atoms): 11 s on 4 vCPUs (AMD EPYC).", "Our DFT code, r²SCAN single point, 9 runs: from 10 s (9 atoms, 200 k-points, light settings) to 42 s (18 atoms, 100 k-points, spin-polarised, light settings) on 4 vCPUs (AMD EPYC), summing to 3.1 min.", "Our DFT code, r²SCAN single point, 3 runs (18 atoms, spin-polarised, light settings): from 27 s (100 k-points) to 50 s (144 k-points) on 16 vCPUs, summing to 1.8 min.", "Our DFT code, r²SCAN relaxation (9 atoms, 200 k-points, 5 steps): 20 s on 4 vCPUs (AMD EPYC).", "Our DFT code, r²SCAN single point with band energies (9 atoms, 225 k-points, bands at 116 k-points): 10 s on 16 vCPUs (AMD EPYC).", "Our DFT code, r²SCAN single point with density of states (9 atoms, 112 k-points, 896-point k-mesh for the density of states): 20 s on 4 vCPUs (AMD EPYC).", "Our DFT code, r²SCAN+SOC single point with density of states (9 atoms, 112 k-points, 896-point k-mesh for the density of states): 26 s on 16 vCPUs (AMD EPYC).", "Together these used 54 vCPU-minutes."]}}